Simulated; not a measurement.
{"material": "amorphous SiO₂/largely crystalline HfO₂ with an oxide layer of 50% Po and 50% Zr", "family": "dipole layers between amorphous silica and largely crystalline hafnia", "design": {"dopant": "Zr", "codopant": "Po", "share": 50}, "added_cations_1e14_per_cm2": {"Po": 3.63, "Zr": 3.63}, "method": "Learned potentials made this structure. NEP89 quenched the two films, and PET-MAD relaxed them, and then, with every mass set to 25 u, melted the middle of the stack at 5000 K, held it at 3200 K for 4.5 ps, cooled it to 1400 K in 9 ps and then to 100 K, and relaxed it. r²SCAN at 500 eV (PAW, Γ point, dipole correction) then relaxed it for up to 12 steps, towards 0.12 eV/Å. Atoms tagged 0 stayed where the potentials put them, and those tagged 2 moved as one body. The undoped stacks' and crystalline oxides' values were calculated beforehand in the DFT code, with the same PAW files. A threshold shift is the vacuum step of a blank, which is the same stack with a layer of HfO₂, less this stack's.", "check_against_measurements": "This method missed its check: for six elements, differences between mean shifts were 0.32 V off, where 0.25 was allowed and predicting no change gives 0.44. That supports a large change's direction, and not its size. The other quantities are unchecked. No measured shift was compared for Po. No measured shift was compared for Zr.", "limits": "There is no silicon channel, gate metal or fixed charge, and the layer was put at the interface by hand. The potentials have no explicit long-range electrostatics. PET-MAD's energies favour large dipoles more than r²SCAN's do, so it probably exaggerates differences between layers. The slab's free faces can set its gap. The melt's height is fixed by an assumed volume for each oxide, which the added thickness mostly repeats.", "note": "This is one small glass. Its step scatters from glass to glass by 0.6 to 1.2 V, depending on the layer, so only the mean of many is a prediction. A state's shares are as the DFT code divides it among the atoms, and another division would give other shares.", "zero_of_the_shifts": "The blank only adds HfO₂ to HfO₂, which should shift nothing, yet its vacuum step lies 0.26 ± 0.05 V from that of the stack with no layer, for an unknown cause. So the zero of these shifts is unsure by about that much, and those from the blank were mostly more negative than the measured ones.", "threshold_shift_of_all_cells_V": {"mean": -0.656, "standard_error": 0.065, "cells": 125, "mean_from_the_stack_with_no_layer": -0.385}, "r2SCAN": {"vacuum_step_hafnia_less_silica_eV": -1.541, "slab_gap_eV": 3.472, "highest_filled_state_shares": {"O": 0.95, "Si": 0.01, "Hf": 0.02, "Zr": 0.01, "Po": 0.01}, "lowest_empty_state_shares": {"O": 0.47, "Si": 0.01, "Hf": 0.08, "Zr": 0.0, "Po": 0.44}, "threshold_shift_V": 0.807, "largest_force_left_eV_per_angstrom": 0.096, "dopants": {"Po": {"effective_coordination_number": 3.71, "oxygen_bond_angstrom": 2.083, "share_of_its_oxygens_on_Si": 0.33, "share_of_its_oxygens_on_Hf": 0.4}, "Zr": {"effective_coordination_number": 5.09, "oxygen_bond_angstrom": 2.055, "share_of_its_oxygens_on_Si": 0.29, "share_of_its_oxygens_on_Hf": 0.62}}, "Si_O_Si_bridges": 43, "oxygens_on_one_Si": 10, "O_O_bonds": 0}, "structure_from_the_learned_potentials": {"cell_angstrom": [10.5, 10.5, 30.0], "elements": "O O Si O O O O O O O Si O O O Si Si O O Si Si O O Si Si O O Si O Si Si O Si Si Si Si Si O Si Si O Si O Si O O O O O Si O O O O O O Si O O O O O O O Si O O Si O O O O O O Hf Hf Hf O O O Hf O O O O O Hf O O O Hf Hf Hf O O O Hf O O O O O Hf O O O O O O O Hf O O O O Hf O Hf O O Hf Hf O O O Hf O O O O O Hf O Hf Hf Hf Hf O Hf O O O Hf O Hf O O O O Zr O Po Po O O O O Po Zr Zr O Zr O Po O O O O O", "tags": "101000101101001011110110100000111000111111111010111100001000001000010111221122212111221111121222212112122121221211111212211122222221111211122221111111111111111111111111", "positions_angstrom": [[8.846, 9.018, 10.25], [10.096, 2.97, 6.345], [2.108, 0.322, 11.468], [10.276, 7.886, 8.468], [8.275, 9.634, 7.825], [0.673, 5.413, 7.587], [5.444, 3.933, 10.896], [6.567, 9.819, 5.68], [1.159, 6.27, 10.013], [0.93, 0.696, 12.485], [7.968, 6.648, 6.694], [0.58, 3.221, 13.884], [10.433, 0.871, 7.89], [6.603, 4.826, 8.686], [0.098, 4.304, 12.775], [10.237, 1.318, 6.335], [3.71, 9.204, 14.924], [7.761, 0.164, 12.028], [7.479, 1.763, 11.965], [2.141, 5.466, 11.006], [8.426, 7.992, 5.838], [3.05, 1.634, 11.142], [6.606, 7.705, 13.314], [3.906, 7.888, 8.244], [3.42, 6.357, 11.414], [9.047, 0.356, 5.71], [1.273, 0.52, 8.72], [5.052, 3.951, 6.864], [8.095, 9.594, 6.212], [8.754, 8.41, 8.777], [5.993, 6.495, 10.592], [4.673, 7.281, 11.038], [3.01, 2.624, 9.83], [2.573, 0.771, 6.181], [4.541, 2.48, 7.315], [5.128, 10.182, 6.345], [3.099, 9.683, 12.062], [0.119, 10.4, 13.657], [8.532, 9.269, 11.807], [1.428, 5.196, 12.428], [6.496, 4.986, 10.294], [5.134, 7.858, 12.548], [10.37, 2.393, 15.088], [2.702, 4.133, 10.284], [4.436, 5.726, 19.131], [2.347, 10.496, 7.616], [6.58, 9.009, 14.351], [4.578, 6.407, 8.095], [9.032, 3.584, 10.281], [10.272, 3.61, 11.325], [8.064, 4.827, 10.7], [8.125, 2.239, 10.531], [7.896, 7.128, 8.263], [5.435, 1.147, 7.027], [3.135, 2.264, 6.519], [9.962, 4.317, 7.307], [9.404, 5.16, 13.407], [4.354, 2.448, 8.922], [2.32, 7.533, 8.005], [6.473, 6.124, 6.337], [8.878, 5.3, 6.584], [1.109, 0.936, 5.5], [4.233, 8.286, 9.816], [0.96, 6.769, 8.48], [9.624, 3.639, 8.754], [4.681, 8.892, 7.23], [5.628, 5.337, 7.488], [1.723, 2.066, 9.048], [3.78, 10.468, 5.421], [9.758, 9.271, 12.863], [3.742, 7.276, 17.321], [1.381, 10.219, 10.108], [5.828, 5.681, 22.568], [7.083, 2.179, 24.15], [6.156, 2.166, 20.536], [10.49, 6.99, 17.591], [8.552, 5.683, 22.755], [5.829, 2.18, 22.568], [5.791, 0.43, 24.524], [3.419, 7.696, 19.251], [5.79, 7.436, 24.524], [4.249, 3.949, 17.248], [4.334, 5.973, 15.238], [4.625, 3.814, 20.908], [0.536, 3.932, 24.516], [9.668, 7.431, 23.043], [7.069, 7.42, 20.367], [9.908, 3.93, 21.01], [7.217, 6.651, 14.385], [5.327, 5.795, 17.047], [0.451, 9.095, 20.236], [7.086, 9.178, 24.15], [7.374, 10.208, 16.854], [3.304, 2.182, 22.764], [5.832, 9.176, 22.566], [9.666, 3.931, 23.042], [0.537, 0.431, 24.517], [8.927, 6.169, 16.631], [8.553, 9.18, 22.756], [2.395, 9.367, 20.032], [6.358, 7.536, 16.976], [4.416, 7.434, 23.054], [9.921, 5.366, 18.72], [8.233, 7.43, 24.573], [2.978, 3.932, 24.576], [5.648, 2.589, 14.717], [5.79, 3.934, 24.525], [2.371, 9.894, 17.541], [8.231, 3.931, 24.568], [1.828, 9.18, 24.15], [7.163, 3.831, 20.64], [0.536, 7.431, 24.517], [1.789, 4.223, 20.063], [4.93, 2.124, 18.948], [0.383, 5.62, 20.46], [1.038, 1.876, 16.088], [0.486, 2.385, 20.232], [0.579, 5.675, 22.56], [10.235, 0.463, 20.655], [1.83, 5.679, 24.148], [7.085, 5.681, 24.149], [4.148, 1.053, 16.869], [4.772, 0.423, 20.934], [10.03, 7.439, 20.969], [9.667, 0.432, 23.044], [3.301, 9.184, 22.764], [2.977, 0.432, 24.579], [3.302, 5.683, 22.762], [0.576, 2.179, 22.562], [8.233, 0.43, 24.571], [4.417, 0.432, 23.055], [1.481, 6.971, 19.237], [5.529, 2.506, 16.658], [3.601, 0.351, 18.83], [6.06, 9.1, 20.494], [4.418, 3.934, 23.053], [4.543, 7.555, 20.948], [8.472, 4.307, 17.598], [6.126, 4.828, 13.21], [0.578, 9.177, 22.562], [8.549, 2.18, 22.756], [1.83, 2.181, 24.148], [2.976, 7.432, 24.577], [6.184, 5.601, 20.375], [5.819, 1.711, 12.142], [9.715, 1.013, 14.445], [10.038, 8.79, 18.427], [9.213, 3.335, 15.788], [2.393, 0.398, 15.822], [1.233, 6.861, 16.12], [4.794, 3.393, 12.883], [8.537, 0.694, 18.228], [7.334, 2.33, 17.754], [4.85, 9.19, 18.912], [7.242, 0.396, 19.91], [2.307, 1.873, 19.377], [4.59, 10.274, 13.392], [3.544, 3.696, 19.212], [3.035, 7.367, 15.498], [7.659, 7.967, 12.148], [7.765, 4.412, 14.283], [9.738, 2.627, 18.694], [7.807, 8.267, 15.914], [1.08, 9.714, 14.741], [6.791, 4.432, 16.203], [6.889, 5.224, 18.502], [8.012, 2.745, 13.116], [3.378, 1.208, 14.095]]}, "structure_after_r2SCAN": {"cell_angstrom": [10.5, 10.5, 30.0], "elements": "O O Si O O O O O O O Si O O O Si Si O O Si Si O O Si Si O O Si O Si Si O Si Si Si Si Si O Si Si O Si O Si O O O O O Si O O O O O O Si O O O O O O O Si O O Si O O O O O O Hf Hf Hf O O O Hf O O O O O Hf O O O Hf Hf Hf O O O Hf O O O O O Hf O O O O O O O Hf O O O O Hf O Hf O O Hf Hf O O O Hf O O O O O Hf O Hf Hf Hf Hf O Hf O O O Hf O Hf O O O O Zr O Po Po O O O O Po Zr Zr O Zr O Po O O O O O", "tags": "101000101101001011110110100000111000111111111010111100001000001000010111221122212111221111121222212112122121221211111212211122222221111211122221111111111111111111111111", "positions_angstrom": [[8.862, 9.025, 10.249], [10.096, 2.97, 6.345], [2.161, 0.289, 11.454], [10.276, 7.886, 8.468], [8.275, 9.634, 7.825], [0.673, 5.413, 7.587], [5.462, 3.93, 10.905], [6.567, 9.819, 5.68], [1.181, 6.265, 10.012], [0.988, 0.66, 12.48], [7.968, 6.648, 6.694], [0.646, 3.197, 13.846], [10.433, 0.871, 7.89], [6.603, 4.826, 8.686], [0.169, 4.303, 12.762], [10.237, 1.318, 6.335], [3.784, 9.185, 14.909], [7.864, 0.157, 12.077], [7.559, 1.748, 11.98], [2.178, 5.466, 10.992], [8.426, 7.992, 5.838], [3.101, 1.608, 11.139], [6.647, 7.701, 13.321], [3.906, 7.888, 8.244], [3.466, 6.347, 11.39], [9.047, 0.356, 5.71], [1.273, 0.52, 8.72], [5.052, 3.951, 6.864], [8.095, 9.594, 6.212], [8.754, 8.41, 8.777], [6.036, 6.49, 10.596], [4.715, 7.276, 11.027], [3.02, 2.608, 9.837], [2.573, 0.771, 6.181], [4.541, 2.48, 7.315], [5.128, 10.182, 6.345], [3.164, 9.666, 12.054], [0.188, 10.373, 13.66], [8.603, 9.252, 11.819], [1.496, 5.195, 12.429], [6.515, 4.973, 10.291], [5.18, 7.846, 12.54], [10.446, 2.377, 15.058], [2.727, 4.114, 10.304], [4.589, 5.689, 19.106], [2.347, 10.496, 7.616], [6.618, 8.99, 14.36], [4.578, 6.407, 8.095], [9.065, 3.581, 10.284], [10.316, 3.629, 11.313], [8.08, 4.808, 10.702], [8.192, 2.219, 10.544], [7.896, 7.128, 8.263], [5.435, 1.147, 7.027], [3.135, 2.264, 6.519], [9.962, 4.317, 7.307], [9.494, 5.18, 13.404], [4.354, 2.448, 8.922], [2.32, 7.533, 8.005], [6.473, 6.124, 6.337], [8.878, 5.3, 6.584], [1.109, 0.936, 5.5], [4.271, 8.288, 9.812], [0.96, 6.769, 8.48], [9.624, 3.639, 8.754], [4.681, 8.892, 7.23], [5.628, 5.337, 7.488], [1.722, 2.061, 9.067], [3.78, 10.468, 5.421], [9.828, 9.228, 12.88], [3.838, 7.214, 17.295], [1.416, 10.206, 10.1], [6.051, 5.626, 22.534], [7.305, 2.124, 24.116], [6.336, 2.123, 20.497], [10.605, 6.969, 17.577], [8.774, 5.628, 22.721], [6.051, 2.124, 22.534], [6.013, 0.375, 24.491], [3.577, 7.65, 19.227], [6.012, 7.38, 24.49], [4.378, 3.907, 17.227], [4.427, 5.937, 15.199], [4.811, 3.762, 20.877], [0.759, 3.876, 24.482], [9.89, 7.376, 23.009], [7.243, 7.382, 20.3], [10.093, 3.875, 20.974], [7.28, 6.628, 14.36], [5.428, 5.758, 17.012], [0.628, 9.036, 20.205], [7.308, 9.122, 24.116], [7.564, 10.134, 16.858], [3.526, 2.127, 22.73], [6.054, 9.121, 22.532], [9.888, 3.876, 23.008], [0.759, 0.375, 24.483], [9.017, 6.193, 16.621], [8.775, 9.125, 22.722], [2.572, 9.327, 20.011], [6.436, 7.513, 16.938], [4.638, 7.379, 23.02], [10.053, 5.326, 18.685], [8.455, 7.374, 24.539], [3.2, 3.876, 24.542], [5.691, 2.507, 14.706], [6.012, 3.878, 24.491], [2.494, 9.867, 17.518], [8.453, 3.876, 24.534], [2.05, 9.125, 24.116], [7.34, 3.788, 20.552], [0.758, 7.376, 24.483], [1.946, 4.188, 19.99], [5.104, 2.078, 18.902], [0.538, 5.568, 20.42], [1.108, 1.857, 16.063], [0.658, 2.337, 20.186], [0.802, 5.62, 22.526], [10.415, 0.411, 20.606], [2.052, 5.624, 24.114], [7.307, 5.626, 24.116], [4.268, 1.02, 16.834], [4.966, 0.375, 20.893], [10.2, 7.388, 20.939], [9.889, 0.377, 23.01], [3.523, 9.128, 22.73], [3.199, 0.377, 24.545], [3.524, 5.628, 22.728], [0.798, 2.124, 22.528], [8.455, 0.375, 24.537], [4.64, 0.377, 23.021], [1.618, 6.961, 19.214], [5.662, 2.465, 16.64], [3.762, 0.306, 18.797], [6.226, 9.056, 20.451], [4.64, 3.878, 23.019], [4.733, 7.495, 20.913], [8.598, 4.272, 17.59], [6.189, 4.78, 13.221], [0.8, 9.121, 22.528], [8.772, 2.125, 22.722], [2.052, 2.126, 24.114], [3.198, 7.376, 24.543], [6.346, 5.574, 20.334], [5.902, 1.683, 12.133], [9.778, 0.996, 14.432], [10.162, 8.768, 18.407], [9.309, 3.337, 15.758], [2.483, 0.393, 15.817], [1.331, 6.837, 16.097], [4.889, 3.346, 12.87], [8.702, 0.657, 18.204], [7.497, 2.28, 17.719], [4.996, 9.133, 18.87], [7.429, 0.346, 19.877], [2.487, 1.829, 19.356], [4.627, 10.265, 13.386], [3.712, 3.653, 19.193], [3.133, 7.332, 15.47], [7.703, 7.973, 12.156], [7.853, 4.431, 14.263], [9.911, 2.575, 18.654], [7.886, 8.226, 15.893], [1.149, 9.706, 14.755], [6.895, 4.386, 16.171], [7.015, 5.204, 18.452], [8.085, 2.74, 13.126], [3.418, 1.187, 14.065]]}, "run_times": ["melt and quench of 2 cells with the learned potential PET-MAD, 64 runs (168 atoms): 2,238 to 5,325 s each on 4 vCPUs (AMD EPYC, Intel Xeon).", "r²SCAN relaxation, 127 runs (168 atoms): 553 to 5,381 s each on 16 vCPUs (AMD EPYC, Intel Xeon).", "HSE06 single point, 4 runs (168 atoms): 785 to 1,457 s each on 16 vCPUs (AMD EPYC, Intel Xeon)."]}